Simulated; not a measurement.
{"formula": "MgNi2", "space_group": "P6_3/mmc", "property": "orbital make-up of the electronic states", "method": {"name": "r²SCAN, with Löwdin's projections of the states", "program": "our DFT code", "known_error": "In our tests on 61 crystals, our DFT code and VASP agreed within 0.05 eV on a centre and 1 point on a share nine times in ten, but another choice of orbitals often changes a share by 10 to 60% of itself, and typically moves a centre by 0.1 eV, or by 0.3 for an early metal's d and 0.7 for a metal's p."}, "notes": ["Our DFT code projects the states on free atoms' orbitals, made orthogonal by Löwdin's method, and our own script averages over energy, so counts and shares are approximate.", "A shell's centre is the mean energy of the middle 80% of its filled states, over all its element's atoms, and its marks are the means around their 10% and 90% points. Its count includes its share of the bonds, so a formally empty shell has one too.", "Energies are from the Fermi level, and states are counted down to −12 eV. A shell may have gaps between its marks, so its centre is a mean and needn't be a level. Weight in a distant band can pull a mark far out, and the centre too.", "Densities of states are of both spins, and are converged to about 5%, except beside narrow peaks and in dips. Those at the Fermi level are averaged over about 0.1 eV, so beside a steep edge they take in its tail.", "The rest of the states lies in shells that aren't named, such as most elements' outer s, or in no orbital, as between the atoms. Most metals' empty p shells aren't projected on, so their neighbours' counts and shares take in part of that weight."], "caution": "The crystal's structure or ground state is in some doubt; see the notes after the results.", "structure": {"cell": {"a": 4.758, "c": 15.648}, "sites": [["Mg", "4e", 0, 0, 0.093], ["Mg", "4f", "1/3", "2/3", 0.1558], ["Ni", "4f", "1/3", "2/3", 0.6254], ["Ni", "6g", 0.5, 0, 0], ["Ni", "6h", 0.8358, 0.6716, 0.25]], "relaxed_in": "r²SCAN", "starting_structure": "a measured one from the Crystallography Open Database"}, "values": {"filled_shells": {"Ni 3d": {"electrons_per_atom": 9.0, "centre_eV": -1.93, "lower_mark_eV": -3.5, "upper_mark_eV": -0.6}}, "states_at_the_fermi_level_per_eV_per_atom": 0.75, "mean_states_per_eV_per_atom_in_ranges_from_the_fermi_level": {"−1.5 to 0 eV": 1.68, "−0.3 to 0 eV": 0.89, "0 to 0.3 eV": 0.64, "0 to 1.5 eV": 0.5}, "shares_at_the_fermi_level_percent": {"Ni 3d": 79, "the rest": 21}, "states_at_the_fermi_level_per_eV_per_atom_of_its_element": {"Ni 3d": 0.89}}, "ground_state": {"method": "r²SCAN", "program": "our DFT code", "energy_above_hull_meV_per_atom": 0, "magnetic_order": "ferromagnetic", "kind_of_order_is_decided_in_this_method": false}, "notes_on_the_results": {"notes": ["Within 1.5 eV of the Fermi level the density of states, per eV and atom and averaged over about 0.1 eV, is highest (2.39) at −1.10 eV. Within 1.5 eV of the Fermi level it is lowest (0.41) at +0.85 eV.", "The remaining notes are on the crystal's structure and ground state.", "The magnetic order is undecided, since the lowest states are too close to rank with confidence. DFT often gives a metal weak moments that the real one lacks, so this one's may not be real."]}, "run_times": {"this_property": ["Our DFT code, r²SCAN single point with density of states, 2 runs (24 atoms, 1,280-point k-mesh for the density of states, spin-polarised): 1.9 min (243 k-points) and 3.1 min (676 k-points) on 16 vCPUs (AMD EPYC)."]}}